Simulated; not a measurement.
{"formula": "SnSb6Te10", "space_group": "R-3m", "property": "relaxed structure and formation energy", "method": {"name": "r²SCAN+rVV10", "program": "dft", "known_error": "On layered crystals in our tests, it missed measured formation enthalpies by 0.08 eV per atom and volumes by 1.9% on average. Its competing phases and elements may have used one too. Put on one zero, their energies agreed within 0.13 meV per atom in nine of ten, but about one magnetic run in fifty ended in another state."}, "notes": ["A learned potential took the relaxation's first steps, and DFT finished it. No distortion of lower symmetry was looked for, except any that an order of spins or orbitals brings, so the crystal may be unstable against one.", "The values with spin–orbit coupling rest on a further run, with no atom moved. All the others leave it out.", "The hull is built from a list of measured and predicted phases of these elements, in the same method. Most of those were relaxed by a learned potential and then loosely by DFT, which in a few left the potential's cell as it was.", "A label such as Sb1 counts that element's sites, in the structure's order.", "The formation energy is relative to grey Sn, rhombohedral Sb and trigonal Te.", "Our list of phases has no other structure of this formula, so none was compared.", "Its band edges weren't searched for again with spin–orbit coupling, so its gap with that may be too wide. Its two gaps alone don't show whether spin–orbit coupling has inverted the bands.", "Without spin–orbit coupling, a narrow gap in r²SCAN+rVV10 of a compound of Sb, Te, Hg or Tl can be too wide as well as too narrow.", "With spin–orbit coupling a gap in r²SCAN+rVV10 is usually too narrow, unless the bands are inverted, so it needn't be nearer the real one than the gap without."], "caution": "Some of these results are doubtful; see the notes after them.", "structure": {"cell": {"a": 4.307, "c": 103.674}, "sites": [["Sn", "3a", 0, 0, 0], ["Sb", "6c", 0, 0, 0.2351], ["Sb", "6c", 0, 0, 0.2959], ["Sb", "6c", 0, 0, 0.4696], ["Te", "6c", 0, 0, 0.0536], ["Te", "6c", 0, 0, 0.1172], ["Te", "6c", 0, 0, 0.1808], ["Te", "6c", 0, 0, 0.3516], ["Te", "6c", 0, 0, 0.4153]], "relaxed_in": "r²SCAN+rVV10", "before_relaxation": {"source": "a guess, made by putting other elements into another crystal's structure, and relaxing or resizing it with learned potentials", "space_group": "R-3m", "cell": {"a": 4.32, "c": 106.792}, "sites": [["Sn", "3a", 0, 0, 0], ["Sb", "6c", 0, 0, 0.2348], ["Sb", "6c", 0, 0, 0.2968], ["Sb", "6c", 0, 0, 0.4689], ["Te", "6c", 0, 0, 0.0522], ["Te", "6c", 0, 0, 0.117], ["Te", "6c", 0, 0, 0.182], ["Te", "6c", 0, 0, 0.351], ["Te", "6c", 0, 0, 0.416]]}}, "values": {"formation_energy_eV_per_atom": -0.151, "energy_above_hull_meV_per_atom": 0, "cohesive_energy_eV_per_atom": 2.81, "band_gap_eV": 0.28, "gap_is_direct": true, "least_direct_gap_eV": 0.28, "density_g_per_cm3": 6.36, "volume_Å3_per_atom": 32.66, "magnetic_order": "none", "formation_energy_with_spin_orbit_eV_per_atom": -0.142, "band_gap_with_spin_orbit_eV": 0.08, "least_direct_gap_with_spin_orbit_eV": 0.08, "dimensions_of_bonding": 2, "is_polar": false, "nearest_neighbours_Å": {"Sb–Te": 3.0, "Sn–Te": 3.13}, "neighbours": {"Sn": "6 Te at 3.13 Å [SnTe₆ octahedron]", "Sb1, Sb2 and Sb3": "6 Te at 3.00 to 3.18 Å [SbTe₆ octahedron, angles 85 to 92°]", "Te1, Te3 and Te5": "3 Sb at 3.00 to 3.01 Å", "Te2": "6 Sb at 3.17 Å", "Te4": "3 Sn at 3.13 Å and 3 Sb at 3.18 Å"}, "lowest_mixture_of_other_formulas": [{"formula": "SnSb4Te7", "space_group": "P-3m1", "share_of_atoms": 0.706, "formation_energy_eV_per_atom": -0.158, "structure_is_by_analogy": true}, {"formula": "Sb2Te3", "space_group": "R-3m", "share_of_atoms": 0.294, "formation_energy_eV_per_atom": -0.128, "structure_is_from": "the Materials Project"}], "energy_above_that_mixture_meV_per_atom": -2}, "notes_on_the_results": {"notes": ["With a gap as narrow as this crystal's, r²SCAN+rVV10 can put the wrong valley lowest, as it does in Ge.", "Through its 6 Te, Sn shares edges with 6 Sn and 6 Sb, and corners with 6 Sb. Through their 6 Te, Sb1 and Sb3 each share edges with 9 Sb, and corners with 3 Sb (Sb–Te–Sb 180°). Through its 6 Te, Sb2 shares edges with 3 Sn and 6 Sb, and corners with 3 Sn.", "The strongest bonds, judged by their lengths, form layers, and the shortest contact between those is Te–Te at 3.85 Å.", "No moments survive from a start with parallel spins.", "The band gap is direct, at the zone-boundary point k = (0, 0, 1.5). Here k is in the reciprocal axes of the conventional cell."]}, "run_times": {"relaxation_and_ground_state": ["The learned potential PET-MAD, first guess at the structure, which DFT may not use (17 atoms): 12 s on 4 vCPUs (Intel Xeon).", "r²SCAN+rVV10 single point (17 atoms, 49 k-points, spin-polarised): 17 s on 16 vCPUs (AMD EPYC).", "r²SCAN+rVV10 single point (17 atoms, 49 k-points): 20 s on 4 vCPUs (AMD EPYC).", "r²SCAN+rVV10 relaxation, 2 runs (17 atoms): 15 s (49 k-points, 6 steps) and 24 s (100 k-points, 4 steps) on 16 vCPUs (AMD EPYC).", "r²SCAN+rVV10 single point with band energies (17 atoms, 49 k-points, bands at 36 k-points): 16 s on 16 vCPUs (AMD EPYC).", "r²SCAN+rVV10 single point with band energies, 2 runs (17 atoms, 49 k-points, bands at 3 k-points): 18 to 23 s each on 4 vCPUs (AMD EPYC).", "r²SCAN+rVV10+SOC single point with band energies (17 atoms, 49 k-points, bands at 9 k-points): 24 s on 16 vCPUs (AMD EPYC).", "Together these used 30 vCPU-minutes."]}}